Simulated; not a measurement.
{"formula": "Na2SrAsH", "space_group": "P4/mmm", "property": "spin–orbit splittings at the band edges", "method": {"name": "r²SCAN with spin–orbit coupling", "program": "dft", "known_error": "In our tests on 11 semiconductors with no atom heavier than tellurium, r²SCAN's split-off energies were typically 5% under the measured ones (in Carrier and Wei, arXiv:cond-mat/0403409), while its gaps are usually too narrow, and its spin splittings have had only one test against measurement (Sakano et al., arXiv:1205.3005)."}, "notes": ["The bands, and so the gap, were made self-consistent with spin–orbit coupling, with no atom moved.", "The crystal has an inversion, which with time reversal keeps every level twofold, so no band's spins are split."], "values": {"r²SCAN_gap_without_the_coupling_eV": 0.84, "r²SCAN_gap_with_the_coupling_eV": 0.74, "valence_top_at": "Z", "conduction_bottom_at": "A", "valence_spin_splitting_meV": 0, "valence_spin_splitting_coefficient_α_eV_Å": 0, "conduction_spin_splitting_meV": 0, "conduction_spin_splitting_coefficient_α_eV_Å": 0}, "structure": {"cell": {"a": 4.564, "c": 5.097}, "sites": [["Na", "2e", 0, 0.5, 0.5], ["Sr", "1a", 0, 0, 0], ["As", "1c", 0.5, 0.5, 0], ["H", "1b", 0, 0, 0.5]], "relaxed_in": "r²SCAN", "starting_structure": "a calculated one from the Alexandria database"}, "ground_state": {"method": "r²SCAN", "program": "dft", "energy_above_hull_meV_per_atom": 60, "magnetic_order": "none"}, "notes_on_the_results": {"notes": ["Without the coupling, neither edge is a threefold level that lies clear of the other bands, so no split-off energy is given.", "The remaining notes are on the crystal's structure and ground state.", "At its size, the gap in r²SCAN is typically 20 to 40% too narrow, by our tests, and can be under half the real one."]}, "run_times": {"this_property": ["r²SCAN+SOC single point with band energies (5 atoms, 150 k-points, with a search for the band edges over many further k-points): 6 s on 16 vCPUs (Intel Xeon)."]}}